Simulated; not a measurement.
{"title": "CF₃I breaking its C–I bond, on bare monoclinic HfO₂(-111)", "sort": "an etchant's dissociation", "process": "chemical etching, by neutral molecules or atoms in a vacuum, with no ions, light or solvent", "equation": "the surface + CF₃I(g) → CF₃ (on 1 Hf and 1 O) + I (on 2 Hf)", "notation": "A star marks an atom that is bound to the rest of the solid, a dot a dangling bond, and (g) one molecule or atom in the gas.", "surface": "bare monoclinic HfO₂(-111).", "molecules": ["CF₃I, trifluoroiodomethane"], "series": [{"series": "A molecule breaks one of its bonds on a bare surface (the surface: bare monoclinic HfO₂(-111))", "what_changes": "the etchant", "here": "CF₃I"}, {"series": "A molecule breaks one of its bonds on a bare surface (the etchant: CF₃I)", "what_changes": "the surface and its site", "here": "bare monoclinic HfO₂(-111)"}], "method": {"slab": "The slab was cut from the bulk crystal, with 3 trilayers, of which the lowest is held. Its back is bare and relaxed. For this record DFT relaxed all but the 36 held atoms of the slab's 108 (Hf₃₆O₇₂), in a periodic cell of 11.87 by 12.09 Å at 114° (1.31 nm²) that is 25 Å high.", "dft": "Plane-wave PAW DFT, with a cutoff of 570 eV (around which the plane waves fade out), the Γ point alone, Gaussian smearing of 0.01 eV and a dipole correction. Each gas is one molecule in a box, at the same cutoff. Structures were converged on r²SCAN+rVV10's own forces, to 0.03 eV/Å unless a doubt says otherwise, by our optimiser, in which a learned potential only chooses the next point. Each energy is then a single point with a search for lower electronic states, magnetic ones included. The values in HSE06-D3(BJ), rev-vdW-DF2, RPBE and ωB97M-V are such single points on r²SCAN+rVV10's structures, and not those methods' own minima or saddles. RPBE has no dispersion term, so can put a state that dispersion binds, as it does a large adsorbed molecule, far too high.", "search": "Paths were searched with the potential PET-MAD (PET-MAD-S 1.6, learned from r²SCAN without spin), with D3(BJ) added. From 15 choices of reacting atoms it relaxed 111 poses with the bonds half made, tried to climb from 20 of them to saddles, and drove the bonds from 10 other starts, and found 14 paths, repeats included. 4 of the lowest paths were then tried in DFT. The record gives one that runs downhill from the gas if there is one, and otherwise the lowest, preferring those without side reactions. Each saddle has a negative curvature in DFT, and was followed down on both sides. A lower path, or another reaction altogether, may exist. Any barrier between the gas and the path's start wasn't searched for in DFT. Beside those counts, a second search from 34 new starts, with another learned potential, offered DFT no further path. The lowest product was sought from poses of the whole gas, and then by 658 relaxations in another learned potential, with the fragments set down at random sites or as in like cases' products. DFT relaxed 4 of the forms that those searches gave. The times that are listed leave out those searches' runs on the potentials.", "zero_point_terms": "They are harmonic, from the vibrations of 13 atoms at and around the reacting bonds, with all the others held.", "warnings": "The optimiser's points go through the program's interface for dynamics, which can warn of a trajectory's energy whenever the search jumps to an unrelated structure. A real change of electronic state at a given structure shows against its single point, and is then listed as a doubt."}, "known_errors": ["This sort of step hasn't been checked against measurements. Where 17 saddles from the same search were set against experiments, mostly for small molecules on silicon and metals, r²SCAN+rVV10's energy from the gas was off by 0.38 eV on average (70% of their mean size), and too low in 16.", "In a random 44 steps with a whole barrier, a harder search from another seed moved that by a mean 0.04 eV (3%), and lowered no highest saddle by over 0.05 eV, but in two it found only a barrier 0.3 or 0.5 eV (5 or 48%) higher. Of eight with a partial or stray path, it lowered one by 1.05 eV (75% of those barriers' mean). Of 11 with no barrier, it gave a saddle in one. ", "Energies are electronic ones, extrapolated to no smearing, with no zero-point, thermal or entropy terms and no spin–orbit coupling. They hold for this slab and coverage, and the slab's size wasn't varied for this case.", "The usual search tries only some starts, at nearby pairs of sites, so for a dissociation it can miss a much easier route, such as an attack from another side or by a farther atom."], "reacting_bonds": {"mechanism_searched": "One C–I bond parts. The halves were drawn towards open atoms of the surface, but are free to end anywhere, or to part further.", "site_and_mechanism": "with I drawn to Hf and C to O", "bonds_to_break": ["I113–C109"], "pairs_that_the_search_drew_together": ["Hf97–I113", "O107–C109"]}, "outcome": "One saddle was found on the path.", "values": [{"quantity": "barrier", "definition": "The energy of the saddle less that of the adsorbed complex. The path itself starts 0.19 eV above the latter, and no barrier between those two was calculated.", "eV": {"r²SCAN+rVV10": 1.88, "HSE06-D3(BJ)": 2.04, "rev-vdW-DF2": 1.78, "RPBE": 1.78, "ωB97M-V": 2.23}, "agreement": "The slab's 4 methods with dispersion span 0.45 eV, or 24% of r²SCAN+rVV10's value.", "zero_point_term_to_add_eV": {"r²SCAN+rVV10": -0.03}}, {"quantity": "saddle's energy from the gas", "definition": "The energy of the saddle less that of the reactants apart. It's negative where the saddle lies below the gas's level.", "eV": {"r²SCAN+rVV10": 1.13, "HSE06-D3(BJ)": 1.3, "rev-vdW-DF2": 1.24, "RPBE": 2.1, "ωB97M-V": 1.5}, "agreement": "The slab's 4 methods with dispersion agree on the sign, and span 0.37 eV, or 33% of r²SCAN+rVV10's value. RPBE, without dispersion, has the same sign as r²SCAN+rVV10.", "zero_point_term_to_add_eV": {"r²SCAN+rVV10": -0.01}}, {"quantity": "reverse barrier", "definition": "The energy of the saddle less that of the path's end.", "eV": {"r²SCAN+rVV10": 4.17, "HSE06-D3(BJ)": 4.44, "rev-vdW-DF2": 3.73, "RPBE": 3.39, "ωB97M-V": 4.7}, "agreement": "The slab's 4 methods with dispersion span 0.97 eV, or 23% of r²SCAN+rVV10's value.", "zero_point_term_to_add_eV": {"r²SCAN+rVV10": -0.08}}, {"quantity": "largest rise", "definition": "Each method's own largest rise from one state to a later one, between the reactants and the products, among the states that it calculated. In r²SCAN+rVV10 it's from the adsorbed complex to the saddle.", "eV": {"r²SCAN+rVV10": 1.88, "HSE06-D3(BJ)": 2.04, "rev-vdW-DF2": 1.78, "RPBE": 2.1, "ωB97M-V": 2.23}, "agreement": "The slab's 4 methods with dispersion span 0.45 eV, or 24% of r²SCAN+rVV10's value.", "zero_point_term_to_add_eV": {"r²SCAN+rVV10": -0.03}}, {"quantity": "adsorption energy", "definition": "The energy of the adsorbed complex less that of the reactants apart. It's negative where the gas binds, before it reacts. Only places near the reacting sites were searched.", "eV": {"r²SCAN+rVV10": -0.75, "HSE06-D3(BJ)": -0.75, "rev-vdW-DF2": -0.55, "RPBE": 0.32, "ωB97M-V": -0.73}, "agreement": "The slab's 4 methods with dispersion agree on the sign, and span 0.20 eV, or 27% of r²SCAN+rVV10's value. RPBE, without dispersion, has the opposite sign to r²SCAN+rVV10.", "zero_point_term_to_add_eV": {"r²SCAN+rVV10": 0.02}}, {"quantity": "reaction energy", "definition": "The energy of the path's end less that of the reactants apart. It's negative where the step releases energy. The product is the minimum in which this path ends, and may not be the lowest.", "eV": {"r²SCAN+rVV10": -3.04, "HSE06-D3(BJ)": -3.15, "rev-vdW-DF2": -2.49, "RPBE": -1.29, "ωB97M-V": -3.2}, "agreement": "The slab's 4 methods with dispersion agree on the sign, and span 0.71 eV, or 23% of r²SCAN+rVV10's value. RPBE, without dispersion, has the same sign as r²SCAN+rVV10.", "zero_point_term_to_add_eV": {"r²SCAN+rVV10": 0.07}}], "rate_constants": {"about": "log₁₀ of rates in s⁻¹ over one saddle at one site, by harmonic transition-state theory. Each takes its method's energies, and r²SCAN+rVV10's quantum vibrations of the atoms that the zero-point terms cover, with those under 50 cm⁻¹ raised to that. The spread is that of the methods with dispersion. It isn't the whole error, since tunnelling, other paths, anharmonic motion and the other atoms' entropy are left out. None is given where a barrier is too low for the theory, or from a molecule that the method binds by under 3kT. They haven't been checked against measurements, and aren't rates of growth or etching.", "tables": [{"of": "From the gas over the saddle. It's for a free site and an ideal gas at 1 Torr, and holds while adsorbed molecules mostly desorb again. None is given where they would mostly fill the site.", "rates": [{"celsius": 25, "log10_per_second": {"r²SCAN+rVV10": -18.8, "HSE06-D3(BJ)": -21.6, "rev-vdW-DF2": -20.6, "RPBE": -35.2, "ωB97M-V": -25.0}, "spread_in_decades": 6.2}, {"celsius": 250, "log10_per_second": {"r²SCAN+rVV10": -10.2, "HSE06-D3(BJ)": -11.8, "rev-vdW-DF2": -11.3, "RPBE": -19.6, "ωB97M-V": -13.8}, "spread_in_decades": 3.6}, {"celsius": 600, "log10_per_second": {"r²SCAN+rVV10": -5.4, "HSE06-D3(BJ)": -6.4, "rev-vdW-DF2": -6.1, "RPBE": -11.0, "ωB97M-V": -7.6}, "spread_in_decades": 2.2}]}, {"of": "From the adsorbed complex over the saddle. The molecule can desorb instead, so this doesn't rank gases by how readily they react.", "rates": [{"celsius": 25, "log10_per_second": {"r²SCAN+rVV10": -18.8, "HSE06-D3(BJ)": -21.6, "rev-vdW-DF2": -17.2, "RPBE": null, "ωB97M-V": -24.7}, "spread_in_decades": 7.5}, {"celsius": 250, "log10_per_second": {"r²SCAN+rVV10": -5.2, "HSE06-D3(BJ)": -6.8, "rev-vdW-DF2": -4.3, "RPBE": null, "ωB97M-V": -8.6}, "spread_in_decades": 4.3}, {"celsius": 600, "log10_per_second": {"r²SCAN+rVV10": 2.0, "HSE06-D3(BJ)": 1.0, "rev-vdW-DF2": 2.5, "RPBE": null, "ωB97M-V": 0.0}, "spread_in_decades": 2.5}]}, {"of": "Backwards from the path's end over the saddle.", "rates": [{"celsius": 25, "log10_per_second": {"r²SCAN+rVV10": -56.6, "HSE06-D3(BJ)": -61.1, "rev-vdW-DF2": -49.1, "RPBE": -43.3, "ωB97M-V": -65.4}, "spread_in_decades": 16.3}, {"celsius": 250, "log10_per_second": {"r²SCAN+rVV10": -26.6, "HSE06-D3(BJ)": -29.2, "rev-vdW-DF2": -22.3, "RPBE": -19.0, "ωB97M-V": -31.6}, "spread_in_decades": 9.3}, {"celsius": 600, "log10_per_second": {"r²SCAN+rVV10": -10.6, "HSE06-D3(BJ)": -12.2, "rev-vdW-DF2": -8.0, "RPBE": -6.1, "ωB97M-V": -13.6}, "spread_in_decades": 5.6}]}]}, "notes": ["A separate search over sites and conformers found no product of this equation alone that lies more than 0.05 eV below this path's."], "states": {"about": "All of these are r²SCAN+rVV10's, unless a key names another method. An atom's number is its place in the cell, and a bonded neighbour is any atom within about 1.3 times the sum of the covalent radii, which at a saddle can be a mere contact. Energies count from the surface before the step, with any arriving gas far away. An imaginary wavenumber is from DFT's curvature along a direction that the optimiser's model gave, so its size is a lower limit. Stiff vibrations are the harmonic ones above 1300 cm⁻¹, of the atoms around the reacting bonds alone. A slab's gap and edges are those of the whole thin slab at its k-points, surface states and underside included, so they aren't the material's own. Where a molecule has no bound empty level, its LUMO is a state of its box. The dipole is the whole cell's, and is positive where its positive end is on top.", "in_order": [{"state": "the surface before the step", "is": "a minimum", "bonded_neighbours_Å": {"Hf97": "O107 1.97, O73 1.99, O94 2.11, O76 2.24, O100 2.26, O103 2.26", "O107": "Hf83 1.97, Hf97 1.97"}, "bader_charges_e": {"Hf97": 2.69, "O107": -1.25}, "gap_eV": {"r²SCAN+rVV10": 4.56, "HSE06-D3(BJ)": 5.67}, "band_edges_from_the_vacuum_eV": {"r²SCAN+rVV10": {"highest_filled": -6.86, "lowest_empty": -2.3}, "HSE06-D3(BJ)": {"highest_filled": -7.54, "lowest_empty": -1.87}}, "dipole_e_Å": 0.0}, {"state": "the arriving gas", "is": "a molecule of CIF₃", "lengths_Å": {"I113–C109": 2.16}, "bonded_neighbours_Å": {"C109": "F112 1.33, F111 1.33, F110 1.33, I113 2.16", "I113": "C109 2.16"}, "bader_charges_e": {"C109": 1.86, "I113": 0.13}, "homo_lumo_gap_eV": {"r²SCAN+rVV10": 4.68, "HSE06-D3(BJ)": 5.56}}, {"state": "the adsorbed complex", "is": "a minimum off the path, the lowest that was found with the gas whole, which may lie at another site", "energy_eV": -0.75, "lengths_Å": {"I113–C109": 2.17, "I113–Hf88": 3.15, "F112–Hf93": 2.63}, "bonded_neighbours_Å": {"Hf88": "O96 2.06, O77 2.10, O79 2.10, O67 2.11, O86 2.13, O101 2.16, I113 3.15", "Hf93": "O72 2.01, O105 2.08, O86 2.09, O96 2.14, O81 2.22, O100 2.24, F112 2.63", "C109": "F111 1.32, F110 1.32, F112 1.36, I113 2.17", "F112": "C109 1.36, Hf93 2.63", "I113": "C109 2.17, Hf88 3.15"}, "bader_charges_e": {"Hf88": 2.67, "Hf93": 2.71, "C109": 1.83, "F112": -0.67, "I113": 0.19, "sum over the atoms from the gas": 0.02}, "gap_eV": {"r²SCAN+rVV10": 3.36, "HSE06-D3(BJ)": 4.46}, "dipole_e_Å": 0.29, "other_bonds_since_the_reactants": "Hf88–I113 and Hf93–F112 formed"}, {"state": "the path's start", "is": "a minimum", "energy_eV": -0.56, "lengths_Å": {"I113–C109": 2.18, "Hf97–I113": 3.21, "O107–C109": 3.34}}, {"state": "the saddle", "is": "a saddle", "energy_eV": 1.13, "lengths_Å": {"I113–C109": 2.78, "Hf97–I113": 2.96, "O107–C109": 2.0}, "imaginary_wavenumber_per_cm": 271, "bonded_neighbours_Å": {"Hf97": "O73 2.06, O107 2.08, O94 2.09, O103 2.21, O76 2.22, O100 2.29, I113 2.96", "O107": "Hf83 2.03, Hf97 2.08", "C109": "F110 1.31, F112 1.32, F111 1.34", "I113": "Hf97 2.96"}, "bader_charges_e": {"Hf97": 2.68, "O107": -1.14, "C109": 2.13, "I113": -0.33, "sum over the atoms from the gas": -0.18}, "gap_eV": {"r²SCAN+rVV10": 1.98, "HSE06-D3(BJ)": 2.72}, "dipole_e_Å": -0.22}, {"state": "the path's end", "is": "a minimum", "energy_eV": -3.04, "lengths_Å": {"I113–C109": 4.66, "Hf97–I113": 3.32, "O107–C109": 1.3}, "stiff_vibrations_per_cm": [1323], "bonded_neighbours_Å": {"Hf97": "O73 2.05, O76 2.06, O94 2.11, O100 2.17, O103 2.17, O107 2.27, I113 3.32", "O107": "C109 1.30, Hf83 2.25, Hf97 2.27", "C109": "O107 1.30, F112 1.33, F111 1.35, F110 1.40", "I113": "Hf90 2.95, Hf97 3.32"}, "bader_charges_e": {"Hf97": 2.71, "O107": -1.32, "C109": 2.52, "I113": -0.61, "sum over the atoms from the gas": -0.11}, "gap_eV": {"r²SCAN+rVV10": 3.69, "HSE06-D3(BJ)": 4.54}, "dipole_e_Å": -0.32, "other_bonds_since_the_reactants": "Hf89–F110 and Hf90–I113 formed"}]}, "structures": {"about": "Positions in Å of the reacting groups and the atoms that hold them, with the vacuum along +z. The minima and saddles are r²SCAN+rVV10's. The slab is periodic in its plane, so two bonded atoms may be printed a cell apart.", "the path's start": "O73 0.39 10.06 12.30; O76 -2.38 10.93 12.64; Hf83 2.07 9.13 13.34; Hf89 2.66 13.03 13.33; Hf90 -3.60 9.35 13.33; O94 0.74 12.50 13.84; Hf97 -0.52 10.83 13.91; O100 -1.73 8.92 14.19; O103 -1.69 12.75 14.33; O107 1.01 9.94 14.78; C109 -0.38 9.28 17.74; F110 0.92 9.49 17.82; F111 -0.84 9.00 18.96; F112 -0.61 8.24 16.95; I113 -1.39 11.06 16.99", "the saddle": "O73 0.39 10.02 12.35; O76 -2.37 10.92 12.65; Hf83 2.11 9.09 13.27; Hf89 2.66 13.02 13.33; Hf90 -3.59 9.34 13.33; O94 0.74 12.49 13.81; Hf97 -0.58 10.87 13.95; O100 -1.72 8.90 14.17; O103 -1.69 12.76 14.26; O107 1.08 9.94 14.80; C109 1.67 9.77 16.71; F110 2.61 10.64 16.46; F111 1.52 9.76 18.04; F112 1.97 8.52 16.42; I113 -0.86 10.92 16.89", "the path's end": "O73 0.43 10.03 12.37; O76 -2.35 10.92 12.64; Hf83 2.19 9.05 13.18; Hf89 2.66 13.01 13.35; Hf90 -3.58 9.37 13.45; O94 0.72 12.45 13.77; Hf97 -0.69 10.88 13.86; O100 -1.51 8.87 14.00; O103 -1.66 12.78 14.24; O107 1.12 10.00 14.92; C109 1.58 10.62 15.97; F110 2.57 11.55 15.65; F111 0.61 11.33 16.58; F112 2.14 9.81 16.87; I113 -3.07 10.47 16.14"}, "run_times": ["search for the step's paths with the learned potential PET-MAD and D3(BJ) (113 atoms): 2,165 s on 16 vCPUs (AMD EPYC).", "starts for a second search with the learned potential PET-MAD and D3(BJ) (113 atoms): 545 s on 8 vCPUs (AMD EPYC).", "searches for saddles and their ends with a learned potential, and not DFT (113 atoms): 78 s on one shared H100.", "r²SCAN+rVV10 relaxation, with the learned potential PET-MAD choosing the steps, 8 runs (108 to 113 atoms): 39 to 237 s each on 16 vCPUs (AMD EPYC, AMD EPYC 9755, Intel Xeon, Intel Xeon 6975P-C).", "r²SCAN+rVV10 single point, with a search for lower electronic states, 11 runs (108 to 113 atoms): 88 to 354 s each on 16 vCPUs (AMD EPYC, AMD EPYC 9755, Intel Xeon).", "r²SCAN+rVV10 relaxation of a molecule in the DFT code, with the learned potential PET-MAD choosing the steps (5 atoms): 33 s on 8 vCPUs (Intel Xeon).", "r²SCAN+rVV10 single point of a molecule in the DFT code, with a search for lower electronic states (5 atoms): 36 s on 8 vCPUs (Intel Xeon).", "r²SCAN+rVV10 search for saddles and their ends in the DFT code, with the learned potential PET-MAD choosing the steps (113 atoms): 1,136 s on 16 vCPUs (AMD EPYC).", "rev-vdW-DF2 single point of a molecule in the DFT code, with a search for lower electronic states (5 atoms): 27 s on 8 vCPUs (AMD EPYC).", "RPBE single point of a molecule in the DFT code, with a search for lower electronic states (5 atoms): 19 s on 8 vCPUs (AMD EPYC).", "HSE06-D3(BJ) single point of a molecule in the DFT code, with a search for lower electronic states (5 atoms): 36 s on 8 vCPUs (AMD EPYC).", "ωB97M-V single point of a molecule in the DFT code, with a search for lower electronic states (5 atoms): 77 s on 8 vCPUs (AMD EPYC).", "rev-vdW-DF2 single point, with a search for lower electronic states (108 atoms): 75 s on 16 vCPUs (AMD EPYC).", "RPBE single point, with a search for lower electronic states (108 atoms): 67 s on 16 vCPUs (Intel Xeon).", "HSE06-D3(BJ) single point, with a search for lower electronic states (108 atoms): 23 s on one H100.", "ωB97M-V single point, with a search for lower electronic states (108 atoms): 41 s on one H200.", "rev-vdW-DF2 single points on 3 structures in the DFT code, with a search for lower electronic states (113 atoms): 210 s on 16 vCPUs (AMD EPYC).", "RPBE single points on 3 structures in the DFT code, with a search for lower electronic states (113 atoms): 218 s on 16 vCPUs (AMD EPYC).", "HSE06-D3(BJ) single points on 3 structures in the DFT code, with a search for lower electronic states (113 atoms): 67 s on one H200.", "ωB97M-V single points on 3 structures in the DFT code, with a search for lower electronic states (113 atoms): 157 s on one H200.", "r²SCAN+rVV10 force constants by finite differences in the DFT code, 4 runs (108 to 113 atoms): 548 to 1,342 s each on 16 vCPUs (AMD EPYC, Intel Xeon).", "r²SCAN+rVV10 force constants by finite differences in the DFT code (5 atoms): 164 s on 8 vCPUs (AMD EPYC)."]}